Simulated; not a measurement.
{"series": "The ions of ZrF2(NMe2)ₙ, in the gas", "what_changes": "the number of NMe2 ligands, n", "about": "These values are gathered from the members' own records, and the series may have further members that aren't given here. A pair of members is compared in the methods that have both. The methods disagree on it if two put it in opposite orders, each by more than any stated margin, and it's otherwise too close to tell if one is within that margin. Signs are counted likewise. A percentage is null where the mean size is within the margin. Agreement between methods doesn't show that they're right.", "quantities": [{"quantity": "the vertical ionisation energy, in eV", "methods_and_checks": ["Single points in PySCF, in a triple-zeta basis with diffuse functions (quadruple zeta for CCSD(T)), on ωB97X-D3(BJ) structures, with a shared spin–orbit shift and, unless the value is vertical, zero-point energy. A member may never have been made. The check that follows covers only the members that are marked as within it. On 24 measured vertical ionisation energies of transition metals' compounds (d⁰ and d¹⁰ halides and oxides, metallocenes and two carbonyls), ωB97M-V is off by a mean of 0.22 eV (2.3%), which passes the limit of 5% that was set beforehand, as do its trends."], "members": [{"member": "ZrF2(NMe2)", "ωB97M-V": 6.8, "PBE0-D3(BJ)": 6.83, "r²SCAN-D4": 6.79, "B2GP-PLYP-D3(BJ)": 6.77, "CCSD(T)": 6.81}, {"member": "ZrF2(NMe2)2", "ωB97M-V": 8.39, "PBE0-D3(BJ)": 8.22, "r²SCAN-D4": 7.98, "B2GP-PLYP-D3(BJ)": 8.39}], "agreement": {"margin": 0.05, "all methods": {"on_each_member's_sign": {"agree": 2, "disagree": 0}, "on_each_pair's_order": {"agree": 1, "disagree": 0}}, "PBE0-D3(BJ) against ωB97M-V": {"on_each_member's_sign": {"agree": 2, "disagree": 0}, "on_each_pair's_order": {"agree": 1, "disagree": 0}, "mean_difference": -0.07, "mean_absolute_difference_as_percent_of_the_mean_size": 1.3, "mean_absolute_difference_in_changes_between_members_as_percent_of_their_mean_size": 12.6}, "r²SCAN-D4 against ωB97M-V": {"on_each_member's_sign": {"agree": 2, "disagree": 0}, "on_each_pair's_order": {"agree": 1, "disagree": 0}, "mean_difference": -0.21, "mean_absolute_difference_as_percent_of_the_mean_size": 2.8, "mean_absolute_difference_in_changes_between_members_as_percent_of_their_mean_size": 25.2}, "B2GP-PLYP-D3(BJ) against ωB97M-V": {"on_each_member's_sign": {"agree": 2, "disagree": 0}, "on_each_pair's_order": {"agree": 1, "disagree": 0}, "mean_difference": -0.015, "mean_absolute_difference_as_percent_of_the_mean_size": 0.2, "mean_absolute_difference_in_changes_between_members_as_percent_of_their_mean_size": 1.9}}}, {"quantity": "the adiabatic ionisation energy, in eV", "methods_and_checks": ["Single points in PySCF, in a triple-zeta basis with diffuse functions (quadruple zeta for CCSD(T)), on ωB97X-D3(BJ) structures, with a shared spin–orbit shift and, unless the value is vertical, zero-point energy. A member may never have been made. Each ion has the lowest form that any start reached. Other isomers weren't searched for, and may lie lower. The check that follows covers only the members that are marked as within it. On 23 measured adiabatic ionisation energies of transition metals' compounds (small oxides, carbonyls, Cp compounds and three monofluorides), ωB97M-V is off by a mean of 0.22 eV (2.9%), which passes the limit of 5% that was set beforehand, as do its trends."], "members": [{"member": "ZrF2(NMe2)", "ωB97M-V": 6.66, "PBE0-D3(BJ)": 6.68, "r²SCAN-D4": 6.67, "B2GP-PLYP-D3(BJ)": 6.65, "CCSD(T)": 6.69}, {"member": "ZrF2(NMe2)2", "ωB97M-V": 7.65, "PBE0-D3(BJ)": 7.44, "r²SCAN-D4": 7.3, "B2GP-PLYP-D3(BJ)": 7.63}], "agreement": {"margin": 0.05, "all methods": {"on_each_member's_sign": {"agree": 2, "disagree": 0}, "on_each_pair's_order": {"agree": 1, "disagree": 0}}, "PBE0-D3(BJ) against ωB97M-V": {"on_each_member's_sign": {"agree": 2, "disagree": 0}, "on_each_pair's_order": {"agree": 1, "disagree": 0}, "mean_difference": -0.095, "mean_absolute_difference_as_percent_of_the_mean_size": 1.6, "mean_absolute_difference_in_changes_between_members_as_percent_of_their_mean_size": 23.2}, "r²SCAN-D4 against ωB97M-V": {"on_each_member's_sign": {"agree": 2, "disagree": 0}, "on_each_pair's_order": {"agree": 1, "disagree": 0}, "mean_difference": -0.17, "mean_absolute_difference_as_percent_of_the_mean_size": 2.5, "mean_absolute_difference_in_changes_between_members_as_percent_of_their_mean_size": 36.4}, "B2GP-PLYP-D3(BJ) against ωB97M-V": {"on_each_member's_sign": {"agree": 2, "disagree": 0}, "on_each_pair's_order": {"agree": 1, "disagree": 0}, "mean_difference": -0.015, "mean_absolute_difference_as_percent_of_the_mean_size": 0.2, "mean_absolute_difference_in_changes_between_members_as_percent_of_their_mean_size": 1.0}}}, {"quantity": "the adiabatic electron affinity, in eV", "methods_and_checks": ["Single points in PySCF, in a triple-zeta basis with diffuse functions (quadruple zeta for CCSD(T)), on ωB97X-D3(BJ) structures, with a shared spin–orbit shift and, unless the value is vertical, zero-point energy. A member may never have been made. Each ion has the lowest form that any start reached. Other isomers weren't searched for, and may lie lower. The check that follows covers only the members that are marked as within it. On 36 measured adiabatic electron affinities of transition metals' compounds (mostly oxides and carbonyls, with only two halides), ωB97M-V is off by a mean of 0.20 eV (9.8%), which passes the limit of 12% that was set beforehand, as do its trends."], "members": [{"member": "ZrF2(NMe2)", "ωB97M-V": 0.57, "PBE0-D3(BJ)": 0.48, "r²SCAN-D4": 0.43, "B2GP-PLYP-D3(BJ)": 0.6, "CCSD(T)": 0.71}, {"member": "ZrF2(NMe2)2", "note": "In ωB97M-V the anion lies above the neutral and a free electron, so it's at best metastable.", "ωB97M-V": -0.02, "PBE0-D3(BJ)": -0.08, "r²SCAN-D4": 0.0, "B2GP-PLYP-D3(BJ)": -0.09}], "agreement": {"margin": 0.05, "all methods": {"on_each_member's_sign": {"agree": 1, "disagree": 0, "too_close_to_tell": 1}, "on_each_pair's_order": {"agree": 1, "disagree": 0}}, "PBE0-D3(BJ) against ωB97M-V": {"on_each_member's_sign": {"agree": 1, "disagree": 0, "too_close_to_tell": 1}, "on_each_pair's_order": {"agree": 1, "disagree": 0}, "mean_difference": -0.075, "mean_absolute_difference_as_percent_of_the_mean_size": 25.4, "mean_absolute_difference_in_changes_between_members_as_percent_of_their_mean_size": 5.1}, "r²SCAN-D4 against ωB97M-V": {"on_each_member's_sign": {"agree": 1, "disagree": 0, "too_close_to_tell": 1}, "on_each_pair's_order": {"agree": 1, "disagree": 0}, "mean_difference": -0.06, "mean_absolute_difference_as_percent_of_the_mean_size": 27.1, "mean_absolute_difference_in_changes_between_members_as_percent_of_their_mean_size": 27.1}, "B2GP-PLYP-D3(BJ) against ωB97M-V": {"on_each_member's_sign": {"agree": 1, "disagree": 0, "too_close_to_tell": 1}, "on_each_pair's_order": {"agree": 1, "disagree": 0}, "mean_difference": -0.02, "mean_absolute_difference_as_percent_of_the_mean_size": 16.9, "mean_absolute_difference_in_changes_between_members_as_percent_of_their_mean_size": 16.9}}}, {"quantity": "the peak of the total cross section for ionisation by electrons, in Å²", "methods_and_checks": ["The binary-encounter-Bethe (BEB) model, on PySCF's Hartree–Fock orbitals with its threshold moved to DFT's ionisation energy, or on G₀W₀'s levels from ωB97X-D3(BJ). Both have core potentials beyond Ne. On 1 measured peak cross section of a transition metal's compound, BEB on Hartree–Fock's levels is off by 0.30 Å² (2.0%), but that is too few to judge."], "members": [{"member": "ZrF2(NMe2)", "BEB on Hartree–Fock's levels": 13.2, "BEB on G₀W₀'s levels": 15.3}, {"member": "ZrF2(NMe2)2", "BEB on Hartree–Fock's levels": 20.1, "BEB on G₀W₀'s levels": 23.3}], "agreement": {"BEB on G₀W₀'s levels against BEB on Hartree–Fock's levels": {"on_each_member's_sign": {"agree": 2, "disagree": 0}, "on_each_pair's_order": {"agree": 1, "disagree": 0}, "mean_difference": 2.65, "mean_absolute_difference_as_percent_of_the_mean_size": 15.9, "mean_absolute_difference_in_changes_between_members_as_percent_of_their_mean_size": 15.9}}}, {"quantity": "the mean static electronic polarisability, in Å³", "methods_and_checks": ["ωB97M-V without its VV10 term, in PySCF, with all electrons in x2c-TZVPPall and diffuse functions. The polarisability is the electronic part alone, from the dipole in small static fields. The check that follows covers only the members that are marked as within it. On 16 measured polarisabilities (of hydrides, halides, three metallocenes and OsO4), ωB97M-V is off by a mean of 0.31 Å³ (3.6%), which passes the limit of 6% that was set beforehand, as do its trends."], "members": [{"member": "ZrF2(NMe2)", "ωB97M-V": 12.6}, {"member": "ZrF2(NMe2)2", "ωB97M-V": 16.3}]}]}